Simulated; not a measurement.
{"formula": "Ca5Mn8O13", "space_group": "R3m", "property": "orbital make-up of the electronic states", "method": {"name": "r²SCAN+U (U = 1.7 eV on Mn), with Löwdin's projections of the states", "program": "our DFT code", "known_error": "In our tests on eleven compounds of Cr to Ni, VASP's U, which acts on other orbitals than our DFT code's, gave the d states 1 to 9 points more of the valence edge, in one made the lowest empty state another band's, and moved the d states' centre up by up to 0.4 eV and the anion's p down by up to 0.6 in the five where those were compared, while another choice of orbitals often changes a share by 10 to 60% of itself."}, "notes": ["Our DFT code projects the states on free atoms' orbitals, made orthogonal by Löwdin's method, and our own script averages over energy, so counts and shares are approximate.", "A shell's centre is the mean energy of the middle 80% of its filled states, over all its element's atoms, and its marks are the means around their 10% and 90% points. Its count includes its share of the bonds, so a formally empty shell has one too.", "What a shell has below the lowest energy that is counted, as in the 2s bands of N, O and F, is left out, so its count can be short.", "Energies are from the valence-band top, and states are counted down to −12 eV. A shell may have gaps between its marks, so its centre is a mean and needn't be a level. Weight in a distant band can pull a mark far out, and the centre too.", "The U lowers the filled states of the shell that it acts on and raises the empty ones, so these figures depend on its size.", "The shares of the highest filled and the lowest empty state are means over any states that are degenerate with them. Those within 0.3 eV can differ, since a flatter band nearby can outweigh that state.", "The empty d shell of Ca is projected on for the shares, and not for the counts.", "The d shell of Ca is wide enough to take in part of the neighbours' states, so its weight in the filled states can be too high.", "The remaining notes are on the crystal's structure and ground state.", "In our tests on oxides of divalent Mn or Ni, the gap in r²SCAN with a U was mostly too narrow, by up to 1.8 eV.", "r²SCAN+U can choose the wrong magnetic order, or give one to a crystal that really has none."], "caution": "Some of these results are doubtful; see the notes after them.", "structure": {"cell": {"a": 3.256, "c": 101.618}, "sites": [["Ca", "3a", 0, 0, 0], ["Ca", "3a", 0, 0, 0.0764], ["Ca", "3a", 0, 0, 0.1564], ["Ca", "3a", 0, 0, 0.4618], ["Ca", "3a", 0, 0, 0.8509], ["Mn", "3a", 0, 0, 0.2345], ["Mn", "3a", 0, 0, 0.3073], ["Mn", "3a", 0, 0, 0.3836], ["Mn", "3a", 0, 0, 0.5436], ["Mn", "3a", 0, 0, 0.6164], ["Mn", "3a", 0, 0, 0.6927], ["Mn", "3a", 0, 0, 0.7691], ["Mn", "3a", 0, 0, 0.9254], ["O", "3a", 0, 0, 0.0382], ["O", "3a", 0, 0, 0.1148], ["O", "3a", 0, 0, 0.1979], ["O", "3a", 0, 0, 0.2709], ["O", "3a", 0, 0, 0.347], ["O", "3a", 0, 0, 0.4234], ["O", "3a", 0, 0, 0.5036], ["O", "3a", 0, 0, 0.58], ["O", "3a", 0, 0, 0.653], ["O", "3a", 0, 0, 0.7293], ["O", "3a", 0, 0, 0.8091], ["O", "3a", 0, 0, 0.8891], ["O", "3a", 0, 0, 0.9618]], "relaxed_in": "r²SCAN+U (U = 1.7 eV on Mn)", "starting_structure": "a calculated one from the Materials Project"}, "values": {"filled_shells": {"Mn 3d": {"electrons_per_atom": 5.2, "centre_eV": -2.55, "lower_mark_eV": -4.7, "upper_mark_eV": -0.4}, "O 2p": {"electrons_per_atom": 5.3, "centre_eV": -3.14, "lower_mark_eV": -4.9, "upper_mark_eV": -1.0}}, "shares_within_0.3_eV_of_the_valence_band_top_percent": {"Mn 3d": 48, "O 2p": 48, "Ca 3d": 1, "the rest": 3}, "shares_within_0.3_eV_of_the_conduction_band_bottom_percent": {"O 2p": 8, "Mn 3d": 2, "the rest": 90}, "shares_of_the_highest_filled_state_percent": {"O 2p": 56, "Mn 3d": 42, "Ca 3d": 1, "the rest": 1}, "shares_of_the_lowest_empty_state_percent": {"O 2p": 5, "Mn 3d": 1, "the rest": 93}}, "ground_state": {"method": "r²SCAN+U", "program": "our DFT code", "energy_above_hull_meV_per_atom": 24, "magnetic_order": "ferrimagnetic", "kind_of_order_is_decided_in_this_method": false}, "notes_on_the_results": {"notes": ["The rest of the states lies in shells that aren't named, such as most elements' outer s, or in no orbital, as between the atoms. At the conduction-band bottom it is so large that the named shells are a poor description. Most metals' empty p shells aren't projected on, so their neighbours' counts and shares take in part of that weight.", "The remaining notes are on the crystal's structure and ground state.", "The magnetic order is undecided, since the lowest states are too close to rank with confidence. Its opposed Mn moments are equal, as in an antiferromagnet, and it counts as ferrimagnetic only because no symmetry relates their sites."]}, "run_times": {"this_property": ["Our DFT code, r²SCAN+U single point with density of states, 2 runs (26 atoms, 9×9×9 k-mesh, 20×20×20 k-mesh for the density of states, spin-polarised): 20 to 30 min each on 16 vCPUs.", "Of these, the runs added for the analysis of the shells (methods run: r²SCAN+U) used 5.2 vCPU-hours.", "Of these, the runs added for the analysis of the band edges (methods run: r²SCAN+U) used 8.1 vCPU-hours.", "A calculation may also rest on runs that weren't added for it."]}}